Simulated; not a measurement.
{"formula": "IrPtP", "space_group": "F-43m", "property": "band gap", "method": {"name": "HSE06, without phonons or spin–orbit coupling", "program": "dft", "known_error": "In our tests HSE06 closed several narrow gaps, of up to 0.3 eV, and an optical one of 0.75 eV. A zero can also be false where the real crystal has a lower symmetry."}, "values": {"band_gap_eV": 0.0, "band_gap_with_spin_orbit_eV": null}, "structure": {"cell": {"a": 5.616}, "sites": [["Ir", "4a", 0, 0, 0], ["Pt", "4b", 0.5, 0.5, 0.5], ["P", "4c", 0.25, 0.25, 0.25]], "relaxed_in": "r²SCAN", "starting_structure": "a calculated one from the Alexandria database"}, "ground_state": {"method": "r²SCAN", "program": "dft", "energy_above_hull_meV_per_atom": 131, "band_gap_eV": 0.0, "band_gap_with_spin_orbit_eV": 0.0, "magnetic_order": "none"}, "notes_on_the_results": {"notes": ["HSE06 with spin–orbit coupling wasn't run, since so plain a metal would have no gap with it either.", "The remaining notes are on the crystal's structure and ground state.", "Spin–orbit coupling takes the ground state's density of states at the Fermi level from 0.64 to 0.49 per eV per atom."]}, "run_times": {"this_property": ["HSE06 single point with band energies (3 atoms, 7×7×7 k-mesh, bands at 5 k-points): 13 s on 16 vCPUs (AMD EPYC)."]}}